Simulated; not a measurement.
{"formula": "Tl3Mn2Cl7", "space_group": "I4/mmm", "property": "relaxed structure and formation energy", "method": {"name": "r²SCAN+U+rVV10 (U = 1.7 eV on Mn)", "program": "our DFT code", "known_error": "On oxides and halides with a U in our tests, it missed measured formation enthalpies by 0.03 eV per atom and volumes by 2% on average. Its competing phases and elements may have used any of our builds. Put on one zero, their energies agreed within 0.13 meV per atom in nine of ten, but about one magnetic run in fifty ended in another state."}, "notes": ["A learned potential took the relaxation's first steps, and DFT finished it. No distortion of lower symmetry was looked for, except any that an order of spins or orbitals brings, so the crystal may be unstable against one.", "The values with spin–orbit coupling rest on a further run, with no atom moved and the spins started along c. All the others leave it out. In our tests on six compounds, our DFT code and VASP differed by 0.01 eV per atom on average in the coupling's effect on the formation energy.", "The hull is built from a list of measured and predicted phases of these elements, in the same method. Most of those were relaxed by a learned potential and then loosely by DFT, which in a few left the potential's cell as it was.", "The energies of the metals with a U, and of O₂, F₂ and Cl₂, each have a shift that is fitted to measured formation enthalpies.", "A label such as Tl1 counts that element's sites, in the structure's order.", "The formation energy is relative to hcp Tl, Mn's fitted energy and Cl₂'s fitted energy.", "Our list of phases has no other structure of this formula, so none was compared.", "Its gap is called direct or indirect in the zone of the magnetic cell, which is twice as large as the crystal's primitive cell and folds its bands.", "In our tests on five chlorides and bromides, the gap in r²SCAN with a U was up to 1.5 eV too narrow.", "With spin–orbit coupling a gap in r²SCAN+U+rVV10 is usually too narrow, so it needn't be nearer the real one than the gap without.", "r²SCAN+U+rVV10 can choose the wrong magnetic order, or give one to a crystal that really has none."], "values": {"formation_energy_eV_per_atom": -1.41, "energy_above_hull_meV_per_atom": 16, "band_gap_eV": 3.96, "gap_is_direct": false, "least_direct_gap_eV": 4.06, "density_g_per_cm3": 5.08, "volume_Å3_per_atom": 26.46, "magnetic_order": "antiferromagnetic", "kind_of_order_is_decided_in_this_method": true, "net_moment_μB_per_formula_unit": 0.0, "formation_energy_with_spin_orbit_eV_per_atom": -1.362, "band_gap_with_spin_orbit_eV": 3.67, "dimensions_of_bonding": 3, "is_polar": false, "nearest_neighbours_Å": {"Mn–Cl": 2.48, "Tl–Cl": 3.12}, "neighbours": {"Tl1": "12 Cl (8 at 3.48 and 4 at 3.52 Å) [TlCl₁₂ cuboctahedron]", "Tl2": "9 Cl (1 at 3.12, 4 at 3.34 and 4 at 3.54 Å)", "Mn": "6 Cl (1 at 2.48, 4 at 2.49 and 1 at 2.54 Å) [MnCl₆ octahedron]", "Cl1": "2 Mn at 2.54 Å (180° apart) and 4 Tl at 3.52 Å", "Cl2": "1 Mn at 2.48 Å and 5 Tl (1 at 3.12 and 4 at 3.54 Å)", "Cl3": "2 Mn at 2.49 Å (175° apart) and 4 Tl (2 at 3.34 and 2 at 3.48 Å)"}, "lowest_mixture_of_other_formulas": [{"formula": "TlMnCl3", "space_group": "Pnma", "share_of_atoms": 0.833, "formation_energy_eV_per_atom": -1.48, "structure_is_from": "the Materials Project"}, {"formula": "TlCl", "space_group": "Pm-3m", "share_of_atoms": 0.167, "formation_energy_eV_per_atom": -1.158, "structure_is_from": "the Materials Project"}], "energy_above_that_mixture_meV_per_atom": 16}, "structure": {"cell": {"a": 4.98, "c": 25.605}, "sites": [["Tl", "2a", 0, 0, 0], ["Tl", "4e", 0, 0, 0.182], ["Mn", "4e", 0, 0, 0.4006], ["Cl", "2b", 0, 0, 0.5], ["Cl", "4e", 0, 0, 0.3038], ["Cl", "8g", 0, 0.5, 0.0952]], "relaxed_in": "r²SCAN+U+rVV10 (U = 1.7 eV on Mn)", "before_relaxation": {"source": "a calculated one from the Alexandria database", "space_group": "I4/mmm", "cell": {"a": 5.066, "c": 25.986}, "sites": [["Tl", "2a", 0, 0, 0], ["Tl", "4e", 0, 0, 0.1819], ["Mn", "4e", 0, 0, 0.4007], ["Cl", "2b", 0, 0, 0.5], ["Cl", "4e", 0, 0, 0.3058], ["Cl", "8g", 0, 0.5, 0.0957]]}}, "notes_on_the_results": {"notes": ["Through its 12 Cl, Tl1 shares faces with 6 Tl and 8 Mn, and corners with 12 Tl. Through its 9 Cl, Tl2 shares faces with 5 Tl and 4 Mn, edges with 4 Tl, and corners with 8 Tl and 1 Mn. Through its 6 Cl, Mn shares faces with 8 Tl, and corners with 1 Tl and 5 Mn (Mn–Cl–Mn 175 to 180°).", "The relaxed crystal is itself among the listed phases, one from Alexandria.", "Occupations of the d shells' natural orbitals, out of 1 for each spin, with U = 1.7 eV on Mn: Mn, majority 1.00 × 3, 0.99 × 2 and minority 0.10 × 2, 0.03 × 3."]}, "run_times": {"relaxation_and_ground_state": ["The learned potential PET-OMat, first guess at the structure, which DFT may not use (12 atoms): 10 s on 4 vCPUs (AMD EPYC).", "Our DFT code, r²SCAN+U+rVV10 single point, 6 runs (12 atoms, spin-polarised): from 7 s (49 k-points, light settings) to 15 s (49 k-points) on 4 vCPUs, summing to 69 s.", "Our DFT code, r²SCAN+U+rVV10 single point, 6 runs (24 atoms, spin-polarised, light settings): from 5 s to 30 s (both of those: 32 k-points) on 16 vCPUs, summing to 65 s.", "Our DFT code, r²SCAN+U+rVV10 relaxation, 3 runs (spin-polarised): from 7 s (12 atoms, 49 k-points, 6 steps) to 42 s (24 atoms, 64 k-points, 4 steps) on 16 vCPUs, summing to 58 s.", "Our DFT code, r²SCAN+U+rVV10 single point with band energies, 7 runs (24 atoms, spin-polarised): from 8 s (15 k-points, bands at 12 k-points) to 46 s (64 k-points, bands at 41 k-points) on 16 vCPUs, summing to 2.7 min.", "Our DFT code, r²SCAN+U+rVV10+SOC single point with band energies, 2 runs (24 atoms, 15 k-points): 31 s (bands at 12 k-points) and 63 s (with a search for the band edges over many further k-points) on 16 vCPUs.", "Together these used 1.8 vCPU-hours."]}}